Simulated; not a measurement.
{"formula": "C34H20CaO8", "space_group": "P-1", "property": "electric field gradients and quadrupole couplings", "method": {"name": "r²SCAN+rVV10", "program": "dft", "known_error": "In our tests on 74 crystals, 83 quadrupole couplings of various elements lay typically 10% from the measured ones, and within 25% four times in five, though small ones can be far off."}, "notes": ["The gradients are for atoms at rest. Vzz is the tensor's principal value of largest size. A coupling is the size of eQVzz/h, for the isotope's tabulated quadrupole moment Q (Stone, IAEA, INDC(NDS)-0833, 2021). A site's number counts its element's sites in the structure's order.", "Our tests had no ²H. Where water or a CH₃, NH₃ or NH₄ group turns, a measured coupling is an average, and can be far smaller.", "The remaining notes are on the crystal's structure and ground state.", "The gap in r²SCAN+rVV10 is typically 20 to 30% too narrow, by our tests."], "values": {"sites": {"Ca": {"Vzz_1e21_V_per_m2": -1.48, "asymmetry": 0.67, "isotope": "43Ca", "quadrupole_coupling_size_MHz": 1.46, "highest_NQR_line_MHz": 0.297}, "H1": {"Vzz_1e21_V_per_m2": 2.87, "asymmetry": 0.07, "isotope": "2H", "quadrupole_coupling_size_MHz": 0.198, "highest_NQR_line_MHz": 0.152}, "H2": {"Vzz_1e21_V_per_m2": 2.87, "asymmetry": 0.04, "isotope": "2H", "quadrupole_coupling_size_MHz": 0.198, "highest_NQR_line_MHz": 0.151}, "H3": {"Vzz_1e21_V_per_m2": 2.9, "asymmetry": 0.05, "isotope": "2H", "quadrupole_coupling_size_MHz": 0.201, "highest_NQR_line_MHz": 0.153}, "H4": {"Vzz_1e21_V_per_m2": 2.93, "asymmetry": 0.07, "isotope": "2H", "quadrupole_coupling_size_MHz": 0.203, "highest_NQR_line_MHz": 0.156}, "H5": {"Vzz_1e21_V_per_m2": 2.89, "asymmetry": 0.07, "isotope": "2H", "quadrupole_coupling_size_MHz": 0.2, "highest_NQR_line_MHz": 0.153}, "H6": {"Vzz_1e21_V_per_m2": 2.89, "asymmetry": 0.04, "isotope": "2H", "quadrupole_coupling_size_MHz": 0.199, "highest_NQR_line_MHz": 0.152}, "H7": {"Vzz_1e21_V_per_m2": 2.88, "asymmetry": 0.05, "isotope": "2H", "quadrupole_coupling_size_MHz": 0.199, "highest_NQR_line_MHz": 0.152}, "H8": {"Vzz_1e21_V_per_m2": 2.08, "asymmetry": 0.12, "isotope": "2H", "quadrupole_coupling_size_MHz": 0.144, "highest_NQR_line_MHz": 0.112}, "H9": {"Vzz_1e21_V_per_m2": 2.87, "asymmetry": 0.08, "isotope": "2H", "quadrupole_coupling_size_MHz": 0.198, "highest_NQR_line_MHz": 0.153}, "H10": {"Vzz_1e21_V_per_m2": 2.89, "asymmetry": 0.07, "isotope": "2H", "quadrupole_coupling_size_MHz": 0.2, "highest_NQR_line_MHz": 0.153}, "C1": {"Vzz_1e21_V_per_m2": 2.68, "asymmetry": 0.17}, "C2": {"Vzz_1e21_V_per_m2": 2.63, "asymmetry": 0.14}, "C3": {"Vzz_1e21_V_per_m2": 2.57, "asymmetry": 0.25}, "C4": {"Vzz_1e21_V_per_m2": 3.4, "asymmetry": 0.07}, "C5": {"Vzz_1e21_V_per_m2": 2.46, "asymmetry": 0.34}, "C6": {"Vzz_1e21_V_per_m2": 2.51, "asymmetry": 0.3}, "C7": {"Vzz_1e21_V_per_m2": 3.44, "asymmetry": 0.06}, "C8": {"Vzz_1e21_V_per_m2": 2.92, "asymmetry": 0.36}, "C9": {"Vzz_1e21_V_per_m2": 2.67, "asymmetry": 0.45}, "C10": {"Vzz_1e21_V_per_m2": 2.07, "asymmetry": 0.72}, "C11": {"Vzz_1e21_V_per_m2": 3.78, "asymmetry": 0.75}, "C12": {"Vzz_1e21_V_per_m2": 2.42, "asymmetry": 0.44}, "C13": {"Vzz_1e21_V_per_m2": 2.8, "asymmetry": 0.16}, "C14": {"Vzz_1e21_V_per_m2": 2.5, "asymmetry": 0.23}, "C15": {"Vzz_1e21_V_per_m2": 3.33, "asymmetry": 0.1}, "C16": {"Vzz_1e21_V_per_m2": 3.91, "asymmetry": 0.44}, "C17": {"Vzz_1e21_V_per_m2": 3.32, "asymmetry": 0.05}, "O1": {"Vzz_1e21_V_per_m2": -14.0, "asymmetry": 0.36, "Vzz_axis": "at 89° to its shortest bond (to C)", "isotope": "17O", "quadrupole_coupling_size_MHz": 8.69, "highest_NQR_line_MHz": 2.54}, "O2": {"Vzz_1e21_V_per_m2": -13.8, "asymmetry": 0.35, "Vzz_axis": "at 88° to its shortest bond (to C)", "isotope": "17O", "quadrupole_coupling_size_MHz": 8.57, "highest_NQR_line_MHz": 2.51}, "O3": {"Vzz_1e21_V_per_m2": -12.7, "asymmetry": 0.77, "Vzz_axis": "at 87° to its shortest bond (to C)", "isotope": "17O", "quadrupole_coupling_size_MHz": 7.84, "highest_NQR_line_MHz": 2.15}, "O4": {"Vzz_1e21_V_per_m2": 12.3, "asymmetry": 0.06, "Vzz_axis": "at 46° to the line to its nearest atom, an H", "isotope": "17O", "quadrupole_coupling_size_MHz": 7.59, "highest_NQR_line_MHz": 2.28}}}, "structure": {"cell": {"a": 4.983, "b": 10.962, "c": 15.073, "alpha": 83.25, "beta": 84.5, "gamma": 83.46}, "sites": [["Ca", "1a", 0, 0, 0], ["H", "2i", 0.0302, 0.2736, 0.5174], ["H", "2i", 0.0325, 0.1142, 0.2531], ["H", "2i", 0.0272, 0.3116, 0.8834], ["H", "2i", 0.1261, 0.5634, 0.2536], ["H", "2i", 0.1582, 0.2228, 0.3757], ["H", "2i", 0.3084, 0.8634, 0.2718], ["H", "2i", 0.355, 0.3846, 0.2131], ["H", "2i", 0.3856, 0.1885, 0.055], ["H", "2i", 0.4744, 0.4925, 0.3367], ["H", "2i", 0.4749, 0.7458, 0.4112], ["C", "2i", 0.021, 0.7425, 0.6586], ["C", "2i", 0.022, 0.3735, 0.5084], ["C", "2i", 0.0509, 0.3698, 0.742], ["C", "2i", 0.089, 0.8034, 0.7274], ["C", "2i", 0.0824, 0.5623, 0.5686], ["C", "2i", 0.1023, 0.4319, 0.5771], ["C", "2i", 0.1369, 0.3008, 0.8188], ["C", "2i", 0.1704, 0.6322, 0.6366], ["C", "2i", 0.1907, 0.3546, 0.6585], ["C", "2i", 0.3109, 0.756, 0.7752], ["C", "2i", 0.3681, 0.8158, 0.8531], ["C", "2i", 0.3703, 0.2176, 0.8142], ["C", "2i", 0.4013, 0.5896, 0.682], ["C", "2i", 0.4162, 0.2664, 0.6535], ["C", "2i", 0.4697, 0.6499, 0.7508], ["C", "2i", 0.4746, 0.1514, 0.8982], ["C", "2i", 0.491, 0.7995, 0.2691], ["O", "2i", 0.2145, 0.9015, 0.8815], ["O", "2i", 0.2844, 0.8938, 0.103], ["O", "2i", 0.3066, 0.1472, 0.9684], ["O", "2i", 0.4095, 0.2306, 0.1104]], "relaxed_in": "r²SCAN+rVV10", "starting_structure": "a measured one from the Crystallography Open Database"}, "ground_state": {"method": "r²SCAN+rVV10", "program": "dft", "energy_above_hull_meV_per_atom": 184, "magnetic_order": "none"}, "notes_on_the_results": {"notes": ["By Löwdin's projections, O1's p orbital along the axis of Vzz holds 1.83 electrons, and the two across it 1.50 each on average; O2's p orbital along the axis of Vzz holds 1.83 electrons, and the two across it 1.50 each on average; O3's p orbital along the axis of Vzz holds 1.84 electrons, and the two across it 1.52 each on average. These counts move charge from anions to cations, so they compare only between sites with like neighbours, and to about 0.03 electron. In our tests such counts followed large changes of a gradient, but not always those of about 10%."]}, "run_times": {"this_property": ["r²SCAN+rVV10 single point with electric field gradients (63 atoms, 56 k-points): 36 s on 16 vCPUs (AMD EPYC).", "r²SCAN+rVV10 single point (63 atoms, 56 k-points): 57 s on 16 vCPUs (AMD EPYC).", "Together these used 25 vCPU-minutes."]}}